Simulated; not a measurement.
{"formula": "Sc2ZnAl3", "space_group": "P6_3/mmc", "property": "orbital make-up of the electronic states", "method": {"name": "r²SCAN, with Löwdin's projections of the states", "program": "our DFT code", "known_error": "In our tests on 61 crystals, our DFT code and VASP agreed within 0.05 eV on a centre and 1 point on a share nine times in ten, but another choice of orbitals often changes a share by 10 to 60% of itself, and typically moves a centre by 0.1 eV, or by 0.3 for an early metal's d and 0.7 for a metal's p."}, "notes": ["Our DFT code projects the states on free atoms' orbitals, made orthogonal by Löwdin's method, and our own script averages over energy, so counts and shares are approximate.", "A shell's centre is the mean energy of the middle 80% of its filled states, over all its element's atoms, and its marks are the means around their 10% and 90% points. Its count includes its share of the bonds, so a formally empty shell has one too.", "In our tests against measurement (in arXiv:1505.05245 and arXiv:2007.11150), r²SCAN put the d states of Zn and Cd 1.6 to 3.2 eV too high.", "Energies are from the Fermi level, and states are counted down to −17 eV. A shell may have gaps between its marks, so its centre is a mean and needn't be a level. Weight in a distant band can pull a mark far out, and the centre too.", "Densities of states are of both spins, and are converged to about 5%, except beside narrow peaks and in dips. Those at the Fermi level are averaged over about 0.1 eV, so beside a steep edge they take in its tail.", "The rest of the states lies in shells that aren't named, such as most elements' outer s, or in no orbital, as between the atoms. Most metals' empty p shells aren't projected on, so their neighbours' counts and shares take in part of that weight.", "The d shell of Sc is wide enough to take in part of the neighbours' states, so its weight in the filled states and at the Fermi level can be too high."], "caution": "The crystal's structure or ground state is in some doubt; see the notes after the results.", "structure": {"cell": {"a": 5.351, "c": 8.513}, "sites": [["Sc", "4f", "1/3", "2/3", 0.0691], ["Zn", "2a", 0, 0, 0], ["Al", "6h", 0.8297, 0.6594, 0.25]], "relaxed_in": "r²SCAN", "starting_structure": "a calculated one from the Alexandria database"}, "values": {"filled_shells": {"Sc 3d": {"electrons_per_atom": 2.0, "centre_eV": -1.44, "lower_mark_eV": -4.7, "upper_mark_eV": -0.2}, "Zn 3d": {"electrons_per_atom": 9.9, "centre_eV": -7.7, "lower_mark_eV": -7.9, "upper_mark_eV": -7.5}, "Al 3p": {"electrons_per_atom": 2.6, "centre_eV": -3.36, "lower_mark_eV": -7.3, "upper_mark_eV": -0.8}}, "states_at_the_fermi_level_per_eV_per_atom": 0.66, "mean_states_per_eV_per_atom_in_ranges_from_the_fermi_level": {"−1.5 to 0 eV": 0.51, "−0.3 to 0 eV": 0.64, "0 to 0.3 eV": 0.66, "0 to 1.5 eV": 0.53}, "shares_at_the_fermi_level_percent": {"Sc 3d": 64, "Al 3p": 20, "Zn 3d": 1, "the rest": 15}, "states_at_the_fermi_level_per_eV_per_atom_of_its_element": {"Sc 3d": 1.26, "Zn 3d": 0.024, "Al 3p": 0.26}}, "ground_state": {"method": "r²SCAN", "program": "our DFT code", "energy_above_hull_meV_per_atom": 17, "magnetic_order": "ferromagnetic", "kind_of_order_is_decided_in_this_method": false}, "notes_on_the_results": {"notes": ["Within 1.5 eV of the Fermi level the density of states, per eV and atom and averaged over about 0.1 eV, is highest (0.69) at +1.40 eV. Within 1.5 eV of the Fermi level it is lowest (0.34) at +0.75 eV.", "The remaining notes are on the crystal's structure and ground state.", "Another structure of this formula, one built by analogy with a form of Zr₂ZnAl₃, in space group R-3m, lies 15 meV per atom below the crystal.", "The magnetic order is undecided, since the lowest states are too close to rank with confidence. DFT often gives a metal weak moments that the real one lacks, so this one's may not be real."]}, "run_times": {"this_property": ["Our DFT code, r²SCAN single point with density of states, 3 runs (12 atoms, 1,568-point k-mesh for the density of states, spin-polarised): from 27 s (256 k-points) to 34 s (1,008 k-points) on 16 vCPUs (AMD EPYC), summing to 93 s."]}}